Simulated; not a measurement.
{"material": "amorphous Mg₀.₇B₀.₃O₁.₁₅ on monolayer WS₂", "family": "amorphous insulators on monolayer channels", "design": {"channel": "WS2", "host": "Mg", "guest": "B", "share": 0.3, "nitrogen": 0}, "what": "one periodic stack of amorphous Mg₀.₇B₀.₃O₁.₁₅ and monolayer WS₂, with two interfaces", "formula": "Mg47W12B20H8O81S24", "method": "A stack is periodic, with one perfect trigonal prismatic sheet of 12 formula units between the two faces of a film of the insulator. The film was melted and quenched alone by the learned potential PET-MAD, with every mass set to 25 u, and four hydrogens on each face, which extra anions balance (two H₂O in an oxide). Restraints kept it within 21 Å, the anions apart, and each hydrogen on an anion near its face. That potential, with D3's dispersion, laid the sheet on the film and set the stack's height. Then r²SCAN+rVV10 relaxed its atoms for up to about eight steps at Γ, and r²SCAN at one other k-point lined up the sheet and the film's middle by the potentials at their atoms. The insulator's edges are medians over 6 cells of the glass alone, which PET-MAD quenched and r²SCAN relaxed. They are from PBE0 with 1/ε∞ of exact exchange, in one snapshot of PET-MAD's zero-point and 300 K vibrations. The sheet is cut from the 2H crystal, as r²SCAN+rVV10 relaxes that. Its edges are the free sheet's in HSE06, each moved as spin–orbit coupling moves r²SCAN's. The code is our DFT code, but for the crystal, the spin–orbit shifts and the glass's ε∞, which are VASP's.", "check_against_measurements": {"summary": "This method failed its check, against 20 barriers for holes by photoemission on MoS₂ and WS₂ of one or more layers. A change of insulator was 1.31 eV off (root mean square), where 0.5 was allowed and predicting no change gives 1.28. The values were 1.0 eV off, and the worst, one each of TiO₂ and ZnO, 2.5 eV. Three changes of channel on silica were 0.95 eV off, against 0.57. Six conduction edges by internal photoemission were from 0.4 eV too low to 1.4 eV too high. These figures are from before hydrogen was tethered to the anions in the melt. The channel's gap, which the barrier for electrons subtracts, is unchecked, as are the density, the permittivity and the bonds.", "properties": {}}, "caveats": ["The barriers rest on the dipoles of the film's faces, which the potential and the assumed amount of hydrogen set, and the standard errors leave that out. The potential feels no long-range field, and nothing keeps a film unpolarised. So a stack's barriers are for the film's middle, between faces whose own can differ by 2 eV. An insulator that is grown on a sheet may meet it quite differently, and its screening of the sheet's gap isn't included.", "A stack has a gap if r²SCAN gives it over 0.3 eV at its one k-point. The others are averaged in, and the mean is unsound if they are the majority.", "By our own rule, a cell is partly crystallised if its cations' strongest Bragg peak is over half a perfect crystal's. Glassy ones have 0.15 to 0.4 of it, and some lie between.", "The hybrid's gaps of these glasses can miss those of real films by about 2 eV either way. Silica's is 9.9 eV against a measured 8.9 (Afanas'ev and Stesmans, 2000).", "The quick quench leaves defects in some films, such as molecules of water, or silicon with under four anions."], "this_stack": {"electron_barrier_ev": 3.327, "hole_barrier_ev": 1.626, "r2scan_gap_at_one_k_point_ev": 1.807}, "mean_of_all_stacks": {"electron_barrier_ev": 3.022, "hole_barrier_ev": 1.932, "percent_with_a_gap": 100.0}, "partly_crystallised": false, "strongest_bragg_peak_of_the_cations": 0.167, "closest_pair_across_without_hydrogen": {"atoms": "S–O", "angstrom": 2.97}, "hydrogens_on_no_anion": 0, "quench_ps": 15.0, "structure_from_learned_potential": {"lattice_angstrom": [[10.97, 0.0, 0.0], [-5.485, 9.5, 0.0], [0.0, 0.0, 27.005]], "sites_fractional": [["W", 0.1684, 0.6733, 0.0618], ["S", 0.8361, 0.3394, 0.005], ["S", 0.8377, 0.3435, 0.121], ["W", 0.3368, 0.0087, 0.0626], ["S", 0.0028, 0.6744, 0.0038], ["S", 0.0019, 0.6744, 0.119], ["W", 0.1691, 0.1745, 0.0631], ["S", 0.8365, 0.8421, 0.0045], ["S", 0.8361, 0.8401, 0.1201], ["W", 0.3363, 0.5075, 0.0624], ["S", 0.0027, 0.1738, 0.0052], ["S", 0.003, 0.1747, 0.1211], ["W", 0.5033, 0.8407, 0.0625], ["S", 0.1693, 0.5066, 0.0046], ["S", 0.1706, 0.509, 0.1201], ["W", 0.5031, 0.3406, 0.0627], ["S", 0.1701, 0.0089, 0.0055], ["S", 0.1685, 0.0065, 0.1204], ["W", 0.6699, 0.6741, 0.062], ["S", 0.336, 0.3404, 0.0049], ["S", 0.3366, 0.3419, 0.1205], ["W", 0.8364, 0.0078, 0.0632], ["S", 0.5026, 0.6744, 0.0045], ["S", 0.5035, 0.6736, 0.1196], ["W", 0.6699, 0.1746, 0.0635], ["S", 0.3366, 0.8412, 0.0046], ["S", 0.3346, 0.8409, 0.1192], ["W", 0.8357, 0.5071, 0.0619], ["S", 0.5039, 0.1742, 0.0052], ["S", 0.5024, 0.1745, 0.1209], ["W", 0.0022, 0.8407, 0.0621], ["S", 0.6689, 0.5067, 0.0043], ["S", 0.6702, 0.5084, 0.1201], ["W", 0.003, 0.3407, 0.063], ["S", 0.6698, 0.0081, 0.0053], ["S", 0.6685, 0.0065, 0.1211], ["Mg", 0.1708, 0.803, 0.2815], ["Mg", 0.7177, 0.3181, 0.306], ["Mg", 0.0979, 0.7719, 0.8532], ["Mg", 0.7865, 0.4085, 0.4296], ["O", 0.1899, 0.6661, 0.3228], ["O", 0.4202, 0.6202, 0.2831], ["O", 0.4606, 0.5795, 0.4806], ["Mg", 0.5573, 0.3404, 0.5039], ["B", 0.8179, 0.8471, 0.3867], ["O", 0.5326, 0.8982, 0.4915], ["B", 0.5859, 0.5049, 0.7376], ["Mg", 0.5528, 0.0565, 0.6827], ["O", 0.4792, 0.4161, 0.7715], ["O", 0.8718, 0.2792, 0.7977], ["Mg", 0.8246, 0.6747, 0.2929], ["O", 0.646, 0.5029, 0.5567], ["Mg", 0.9963, 0.6083, 0.3491], ["Mg", 0.1877, 0.8514, 0.5103], ["O", 0.1778, 0.3197, 0.5487], ["Mg", 0.3584, 0.0034, 0.4185], ["O", 0.4786, 0.1839, 0.6899], ["O", 0.093, 0.6786, 0.2226], ["Mg", 0.9537, 0.4843, 0.2389], ["B", 0.1418, 0.408, 0.3975], ["O", 0.685, 0.414, 0.6304], ["Mg", 0.4813, 0.6167, 0.6425], ["Mg", 0.9537, 0.9415, 0.4924], ["Mg", 0.1466, 0.4669, 0.689], ["Mg", 0.199, 0.1493, 0.5585], ["O", 0.5342, 0.06, 0.6059], ["O", 0.2068, 0.4138, 0.7523], ["O", 0.0414, 0.673, 0.5367], ["O", 0.2646, 0.1484, 0.7186], ["O", 0.4807, 0.805, 0.3743], ["O", 0.2309, 0.8125, 0.4438], ["O", 0.2532, 0.1107, 0.4195], ["Mg", 0.8674, 0.657, 0.5624], ["B", 0.6015, 0.4496, 0.6045], ["Mg", 0.8778, 0.6862, 0.7749], ["O", 0.1485, 0.5281, 0.4121], ["O", 0.9024, 0.3716, 0.5696], ["O", 0.1139, 0.8883, 0.7933], ["Mg", 0.4119, 0.7063, 0.5188], ["Mg", 0.4622, 0.9228, 0.3214], ["O", 0.526, 0.7301, 0.796], ["O", 0.787, 0.3008, 0.3738], ["O", 0.1892, 0.4627, 0.6177], ["B", 0.8859, 0.0545, 0.553], ["O", 0.347, 0.2538, 0.4934], ["O", 0.0931, 0.9177, 0.8929], ["B", 0.946, 0.2605, 0.257], ["Mg", 0.505, 0.2825, 0.8131], ["O", 0.6327, 0.5674, 0.3261], ["O", 0.3811, 0.721, 0.2123], ["O", 0.9394, 0.8921, 0.4142], ["O", 0.6847, 0.3155, 0.8365], ["Mg", 0.359, 0.2388, 0.6499], ["O", 0.9658, 0.7453, 0.71], ["O", 0.6573, 0.4717, 0.4493], ["B", 0.4583, 0.7332, 0.2542], ["O", 0.1618, 0.3779, 0.3508], ["B", 0.7801, 0.3007, 0.8163], ["O", 0.9622, 0.9382, 0.6747], ["O", 0.5296, 0.3122, 0.3112], ["O", 0.5476, 0.8642, 0.6673], ["O", 0.8729, 0.711, 0.6306], ["O", 0.3227, 0.9635, 0.3509], ["O", 0.8151, 0.2581, 0.2512], ["Mg", 0.2657, 0.2789, 0.7719], ["Mg", 0.8234, 0.6725, 0.4453], ["B", 0.7328, 0.1583, 0.3716], ["Mg", 0.0772, 0.5966, 0.4672], ["O", 0.7807, 0.7931, 0.7923], ["O", 0.3554, 0.9796, 0.2592], ["O", 0.016, 0.792, 0.3228], ["B", 0.3891, 0.1465, 0.7281], ["O", 0.385, 0.9588, 0.5377], ["B", 0.6541, 0.7631, 0.7934], ["O", 0.4148, 0.111, 0.7742], ["Mg", 0.5345, 0.5354, 0.4226], ["O", 0.1827, 0.2385, 0.6273], ["O", 0.8062, 0.8763, 0.3388], ["Mg", 0.0681, 0.9803, 0.7383], ["Mg", 0.7297, 0.0499, 0.2713], ["O", 0.3453, 0.1112, 0.5911], ["Mg", 0.6109, 0.9199, 0.5993], ["B", 0.4841, 0.9899, 0.4964], ["O", 0.2773, 0.7906, 0.8347], ["O", 0.8076, 0.0647, 0.5905], ["Mg", 0.7154, 0.2621, 0.6057], ["O", 0.5327, 0.7248, 0.5766], ["O", 0.8193, 0.7499, 0.5095], ["O", 0.8586, 0.5137, 0.2935], ["O", 0.9238, 0.6125, 0.8332], ["Mg", 0.2976, 0.902, 0.7765], ["O", 0.0634, 0.3885, 0.2513], ["O", 0.1617, 0.0174, 0.4985], ["O", 0.747, 0.2083, 0.6724], ["B", 0.2578, 0.1322, 0.4697], ["O", 0.3433, 0.652, 0.6915], ["Mg", 0.6193, 0.6513, 0.5292], ["Mg", 0.2275, 0.2483, 0.373], ["O", 0.3836, 0.8833, 0.7163], ["O", 0.166, 0.0967, 0.3234], ["B", 0.5307, 0.428, 0.3337], ["B", 0.8273, 0.3401, 0.5267], ["B", 0.1861, 0.346, 0.5981], ["B", 0.9325, 0.8009, 0.6695], ["Mg", 0.9714, 0.0963, 0.6401], ["Mg", 0.9156, 0.2094, 0.4551], ["O", 0.5655, 0.8632, 0.2702], ["O", 0.7154, 0.5171, 0.7403], ["Mg", 0.5841, 0.7274, 0.3321], ["Mg", 0.2572, 0.4304, 0.4903], ["O", 0.4755, 0.4319, 0.6211], ["O", 0.9732, 0.2409, 0.6911], ["O", 0.8661, 0.0611, 0.5026], ["O", 0.6848, 0.2795, 0.5309], ["Mg", 0.6187, 0.8928, 0.4273], ["Mg", 0.0936, 0.5292, 0.5675], ["Mg", 0.9776, 0.9885, 0.2916], ["B", 0.8839, 0.2959, 0.6831], ["O", 0.9373, 0.6004, 0.4177], ["Mg", 0.3524, 0.1219, 0.3068], ["O", 0.317, 0.2294, 0.8443], ["O", 0.6915, 0.7521, 0.4115], ["Mg", 0.129, 0.0412, 0.8375], ["O", 0.5494, 0.5822, 0.7076], ["O", 0.6492, 0.0962, 0.3297], ["Mg", 0.2157, 0.5123, 0.2967], ["O", 0.9894, 0.0254, 0.5665], ["O", 0.9326, 0.1325, 0.2677], ["Mg", 0.3978, 0.5749, 0.7508], ["O", 0.068, 0.1226, 0.7862], ["Mg", 0.0111, 0.2514, 0.7635], ["B", 0.4208, 0.7976, 0.6922], ["Mg", 0.1179, 0.9376, 0.3721], ["O", 0.2172, 0.5805, 0.5117], ["O", 0.8932, 0.3675, 0.4804], ["Mg", 0.83, 0.5385, 0.6792], ["B", 0.4217, 0.0494, 0.5805], ["O", 0.8657, 0.8279, 0.2457], ["Mg", 0.2792, 0.7203, 0.389], ["O", 0.9478, 0.4416, 0.6851], ["O", 0.5056, 0.0928, 0.4649], ["O", 0.7624, 0.0878, 0.4068], ["O", 0.1225, 0.3051, 0.4337], ["O", 0.4279, 0.4036, 0.3686], ["H", 0.4199, 0.8069, 0.1935], ["H", 0.3743, 0.9914, 0.2242], ["H", 0.1695, 0.6839, 0.2035], ["H", 0.8592, 0.828, 0.2102], ["H", 0.849, 0.5365, 0.851], ["H", 0.1067, 0.9378, 0.9276], ["H", 0.3388, 0.7565, 0.8441], ["H", 0.3168, 0.2844, 0.872]]}, "structure_after_r2scan": {"lattice_angstrom": [[10.97, 0.0, 0.0], [-5.485, 9.5, 0.0], [0.0, 0.0, 27.005]], "sites_fractional": [["W", 0.19, 0.7447, 0.0603], ["S", 0.8568, 0.4116, 0.0027], ["S", 0.858, 0.4126, 0.119], ["W", 0.3574, 0.0789, 0.0606], ["S", 0.0235, 0.7438, 0.0023], ["S", 0.0241, 0.7466, 0.1183], ["W", 0.1906, 0.2454, 0.0606], ["S", 0.8582, 0.9127, 0.0017], ["S", 0.8577, 0.9119, 0.1179], ["W", 0.3575, 0.5785, 0.06], ["S", 0.0244, 0.2454, 0.0022], ["S", 0.0234, 0.2448, 0.1186], ["W", 0.5245, 0.9119, 0.06], ["S", 0.1902, 0.5783, 0.002], ["S", 0.1907, 0.5778, 0.118], ["W", 0.524, 0.4117, 0.0606], ["S", 0.1919, 0.0799, 0.0024], ["S", 0.1902, 0.0783, 0.1187], ["W", 0.6916, 0.7453, 0.0595], ["S", 0.3573, 0.4113, 0.0023], ["S", 0.3574, 0.4125, 0.1186], ["W", 0.8573, 0.0787, 0.0602], ["S", 0.5241, 0.7452, 0.0017], ["S", 0.5261, 0.745, 0.1173], ["W", 0.6905, 0.245, 0.0608], ["S", 0.357, 0.9121, 0.0023], ["S", 0.3575, 0.9115, 0.1183], ["W", 0.8575, 0.5789, 0.0606], ["S", 0.5242, 0.245, 0.0026], ["S", 0.5238, 0.2453, 0.1189], ["W", 0.0245, 0.9121, 0.06], ["S", 0.6908, 0.5774, 0.0021], ["S", 0.6908, 0.5794, 0.1184], ["W", 0.024, 0.4117, 0.0604], ["S", 0.6907, 0.0793, 0.0022], ["S", 0.6906, 0.0776, 0.1186], ["Mg", 0.1623, 0.7856, 0.2801], ["Mg", 0.7087, 0.2988, 0.3056], ["Mg", 0.1048, 0.7607, 0.8536], ["Mg", 0.7819, 0.3981, 0.43], ["O", 0.1726, 0.642, 0.3211], ["O", 0.4141, 0.6098, 0.2824], ["O", 0.4554, 0.5576, 0.4829], ["Mg", 0.5567, 0.3453, 0.5063], ["B", 0.8074, 0.8379, 0.3851], ["O", 0.5345, 0.8745, 0.5057], ["B", 0.5806, 0.4899, 0.7398], ["Mg", 0.5456, 0.0343, 0.6797], ["O", 0.4694, 0.4026, 0.7723], ["O", 0.8582, 0.2449, 0.8012], ["Mg", 0.8125, 0.6526, 0.2893], ["O", 0.6458, 0.4948, 0.56], ["Mg", 0.9824, 0.5912, 0.3472], ["Mg", 0.1833, 0.8418, 0.5098], ["O", 0.1817, 0.306, 0.5492], ["Mg", 0.3546, 0.9851, 0.4177], ["O", 0.4711, 0.1601, 0.6872], ["O", 0.0839, 0.6582, 0.2203], ["Mg", 0.9521, 0.4644, 0.2406], ["B", 0.1408, 0.3936, 0.3975], ["O", 0.6812, 0.3954, 0.6315], ["Mg", 0.4885, 0.6094, 0.6457], ["Mg", 0.9465, 0.9308, 0.4911], ["Mg", 0.1389, 0.4446, 0.6901], ["Mg", 0.1927, 0.1322, 0.5586], ["O", 0.5256, 0.0414, 0.6018], ["O", 0.1974, 0.3913, 0.7537], ["O", 0.0405, 0.6634, 0.5377], ["O", 0.2653, 0.1317, 0.7209], ["O", 0.473, 0.7946, 0.3739], ["O", 0.223, 0.7966, 0.4438], ["O", 0.254, 0.0951, 0.4187], ["Mg", 0.8689, 0.6508, 0.5642], ["B", 0.5995, 0.4367, 0.6074], ["Mg", 0.8572, 0.6545, 0.7795], ["O", 0.1572, 0.5169, 0.4135], ["O", 0.8902, 0.3559, 0.568], ["O", 0.1316, 0.8831, 0.7961], ["Mg", 0.4037, 0.6765, 0.5233], ["Mg", 0.4598, 0.914, 0.3206], ["O", 0.5046, 0.6961, 0.8045], ["O", 0.7795, 0.2902, 0.3741], ["O", 0.1727, 0.4413, 0.618], ["B", 0.8796, 0.0405, 0.5535], ["O", 0.3512, 0.2359, 0.4926], ["O", 0.0908, 0.9013, 0.8952], ["B", 0.9473, 0.2404, 0.2551], ["Mg", 0.5094, 0.2738, 0.8121], ["O", 0.6251, 0.5528, 0.3236], ["O", 0.3758, 0.7159, 0.2121], ["O", 0.9297, 0.8788, 0.4123], ["O", 0.6836, 0.2995, 0.8407], ["Mg", 0.3521, 0.2203, 0.6504], ["O", 0.9501, 0.7299, 0.7169], ["O", 0.6562, 0.4655, 0.4495], ["B", 0.454, 0.7239, 0.254], ["O", 0.1527, 0.36, 0.3503], ["B", 0.7713, 0.2731, 0.82], ["O", 0.9663, 0.9239, 0.6756], ["O", 0.5214, 0.2962, 0.3114], ["O", 0.5345, 0.8412, 0.6631], ["O", 0.8738, 0.6917, 0.6345], ["O", 0.3098, 0.9393, 0.3499], ["O", 0.8167, 0.2386, 0.2531], ["Mg", 0.2587, 0.2581, 0.773], ["Mg", 0.822, 0.6645, 0.4437], ["B", 0.7327, 0.1491, 0.3717], ["Mg", 0.0768, 0.5844, 0.4669], ["O", 0.7557, 0.7477, 0.8064], ["O", 0.3505, 0.965, 0.2591], ["O", 0.0046, 0.7788, 0.3196], ["B", 0.391, 0.13, 0.7277], ["O", 0.3906, 0.9773, 0.5277], ["B", 0.6314, 0.7244, 0.8049], ["O", 0.4284, 0.1026, 0.7734], ["Mg", 0.5302, 0.5247, 0.4229], ["O", 0.1772, 0.2232, 0.6286], ["O", 0.7971, 0.8729, 0.3372], ["Mg", 0.0708, 0.9593, 0.7401], ["Mg", 0.738, 0.0282, 0.2795], ["O", 0.3385, 0.0969, 0.5905], ["Mg", 0.6005, 0.9001, 0.5937], ["B", 0.4904, 0.968, 0.4954], ["O", 0.2877, 0.7817, 0.8398], ["O", 0.7992, 0.0467, 0.591], ["Mg", 0.7079, 0.2431, 0.6044], ["O", 0.5302, 0.7, 0.5789], ["O", 0.8187, 0.7385, 0.509], ["O", 0.8479, 0.4941, 0.2914], ["O", 0.929, 0.5985, 0.836], ["Mg", 0.3131, 0.8942, 0.7805], ["O", 0.0648, 0.3696, 0.2483], ["O", 0.1528, 0.0059, 0.4971], ["O", 0.7393, 0.1873, 0.671], ["B", 0.256, 0.1179, 0.4689], ["O", 0.3389, 0.6306, 0.6937], ["Mg", 0.6205, 0.6407, 0.5294], ["Mg", 0.222, 0.2322, 0.3728], ["O", 0.3849, 0.8641, 0.7188], ["O", 0.1607, 0.0804, 0.3234], ["B", 0.524, 0.414, 0.3331], ["B", 0.8175, 0.3244, 0.5245], ["B", 0.1806, 0.3299, 0.5987], ["B", 0.928, 0.784, 0.6733], ["Mg", 0.965, 0.0773, 0.641], ["Mg", 0.9146, 0.1974, 0.4545], ["O", 0.5633, 0.8526, 0.2694], ["O", 0.704, 0.4879, 0.7434], ["Mg", 0.5758, 0.7135, 0.3343], ["Mg", 0.2497, 0.414, 0.4899], ["O", 0.4749, 0.4193, 0.6255], ["O", 0.9628, 0.2174, 0.6927], ["O", 0.8614, 0.0512, 0.503], ["O", 0.6734, 0.2629, 0.5267], ["Mg", 0.6036, 0.9, 0.4291], ["Mg", 0.0828, 0.5126, 0.5684], ["Mg", 0.9752, 0.9643, 0.2904], ["B", 0.8749, 0.2736, 0.6838], ["O", 0.9349, 0.5886, 0.4166], ["Mg", 0.3451, 0.1048, 0.3072], ["O", 0.3186, 0.2128, 0.8448], ["O", 0.681, 0.7388, 0.4085], ["Mg", 0.1309, 0.027, 0.8396], ["O", 0.5566, 0.5791, 0.7117], ["O", 0.6455, 0.0843, 0.3305], ["Mg", 0.2101, 0.4939, 0.2965], ["O", 0.9834, 0.0114, 0.5668], ["O", 0.9366, 0.1121, 0.2636], ["Mg", 0.3899, 0.5522, 0.7532], ["O", 0.0622, 0.1, 0.7879], ["Mg", 0.0019, 0.2268, 0.7649], ["B", 0.4151, 0.7765, 0.6924], ["Mg", 0.1099, 0.9197, 0.372], ["O", 0.2092, 0.5618, 0.5134], ["O", 0.8888, 0.3543, 0.4791], ["Mg", 0.8226, 0.5162, 0.6817], ["B", 0.4198, 0.0435, 0.576], ["O", 0.8566, 0.8061, 0.2428], ["Mg", 0.2694, 0.7075, 0.3863], ["O", 0.9394, 0.4197, 0.6872], ["O", 0.525, 0.0348, 0.4513], ["O", 0.7721, 0.0798, 0.404], ["O", 0.1207, 0.2889, 0.4335], ["O", 0.4231, 0.3925, 0.3685], ["H", 0.4164, 0.8063, 0.1962], ["H", 0.3748, 0.98, 0.2245], ["H", 0.1645, 0.6637, 0.2041], ["H", 0.8024, 0.8152, 0.2169], ["H", 0.8609, 0.5178, 0.854], ["H", 0.042, 0.8909, 0.9256], ["H", 0.3451, 0.7411, 0.847], ["H", 0.3202, 0.2723, 0.8713]]}, "definitions": "The barrier for holes is the channel's valence edge less the insulator's, and that for electrons is the insulator's conduction edge less the channel's. By our own rule, the glass's valence edge passes over one filled level for every 20 anions, which in oxides usually puts it 0.2 to 0.7 eV under the highest, and with nitrogen can put it further. Its conduction edge passes over up to as many empty levels that are spread over fewer than ten atoms.", "run_times": ["r²SCAN and HSE06 on the channel in our DFT code, 2 runs (3 to 12 atoms): 22 to 28 s each on 16 vCPUs (AMD EPYC, Intel Xeon).", "melt, quench and vibrations of the glass with PET-MAD, 6 runs (129 atoms): 2,353 to 2,825 s each on 4 vCPUs (AMD EPYC).", "r²SCAN relaxation of the glass in our DFT code, 6 runs (129 atoms): 136 to 597 s each on 16 vCPUs (AMD EPYC, Intel Xeon).", "levels of the glass in our DFT code, once with HSE06 and twice with dielectric-dependent PBE0, 6 runs (129 atoms): 251 to 660 s each on 16 vCPUs (Intel Xeon).", "melt and quench of the film with PET-MAD, 16 runs (156 atoms): 1,926 to 3,214 s each on 4 vCPUs (AMD EPYC).", "relaxation of the sheet on the film with PET-MAD and D3, 16 runs (192 atoms): 480 to 947 s each on 4 vCPUs (AMD EPYC, Intel Xeon).", "r²SCAN+rVV10 relaxation of the stack in our DFT code, 16 runs (192 atoms): 54 to 220 s each on 16 vCPUs (AMD EPYC, Intel Xeon)."]}